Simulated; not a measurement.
{"formula": "HfV3O9", "space_group": "Cc", "property": "piezoelectric response", "method": {"name": "r²SCAN+U (U = 1 eV on V), from the Berry phases and stresses of strained cells, the Born charges and the vibrations at Γ, at 0 K, with those charges from Berry phases, and with the electronic permittivity in HSE06, in its magnetic order", "program": "dft", "known_error": "In our tests of r²SCAN on three crystals like wurtzite, d₃₃ was 2 to 20% from the measured one, and a soft crystal's coefficients, or those whose electrons' and atoms' parts largely cancel, can be much further off; none of those tests was on a magnet."}, "notes": ["Perturbation theory here doesn't take r²SCAN with spin, so the electronic permittivity, on which k² and g rest in part, is HSE06's. In our tests HSE06's electronic permittivity was 5% below the measured one in MnO, and 7 to 25% below PBEsol+U's in four oxides.", "The coefficients are the independent ones of one domain, in Voigt's notation, with x along a and y in the plane of a and b. e is for a held strain, and d for a free crystal. Both change sign in the inverted crystal.", "The values leave out spin–orbit coupling.", "The remaining notes are on the crystal's structure and ground state.", "r²SCAN+U can choose the wrong magnetic order, or give one to a crystal that really has none.", "A U can give moments to a compound with one d electron that really has none, as it does the metal SrVO₃, and VO₂, whose ions really pair."], "caution": "Some of these results are doubtful; see the notes after them.", "values": {"largest_longitudinal_e_C_per_m2": 0.23, "largest_longitudinal_d_pC_per_N": 3.5, "largest_shear_d_pC_per_N": 4.6, "size_of_hydrostatic_d_pC_per_N": 4.6, "largest_longitudinal_g_mV_m_per_N": 31.6, "largest_thickness_coupling_k2_percent": 0.8, "largest_shear_thickness_coupling_k2_percent": 0.5, "largest_clamped_film_e31f_C_per_m2": 0.23, "largest_harvesting_figure_GPa": 0.45, "e_C_per_m2": {"e11": -0.17, "e12": -0.16, "e13": -0.09, "e15": -0.07, "e24": 0.0, "e26": 0.07, "e31": -0.14, "e32": -0.17, "e33": 0.01, "e35": 0.02}, "d_pC_per_N": {"d11": -2.8, "d12": -1.1, "d13": 0.0, "d15": -2.3, "d24": -0.3, "d26": 2.0, "d31": -1.8, "d32": -2.3, "d33": 1.6, "d35": 0.0}, "elastic_constants_GPa": {"C11": 57.8, "C12": 22.3, "C13": 10.8, "C22": 81.4, "C23": 35.0, "C33": 68.7, "C44": 16.8, "C55": 35.6, "C66": 35.8, "C15": -6.8, "C25": 5.6, "C35": 10.6, "C46": 0.6}}, "structure": {"cell": {"a": 14.562, "b": 7.153, "c": 10.452, "beta": 126.57}, "sites": [["Hf", "4a", 0, 0.2433, 0], ["V", "4a", 0.1284, 0.4064, 0.8181], ["V", "4a", 0.2543, 0.0413, 0.7553], ["V", "4a", 0.3645, 0.3987, 0.6746], ["O", "4a", 0.0259, 0.3536, 0.8425], ["O", "4a", 0.091, 0.4554, 0.1606], ["O", "4a", 0.1451, 0.0828, 0.1007], ["O", "4a", 0.2005, 0.192, 0.8217], ["O", "4a", 0.2467, 0.4907, 0.5038], ["O", "4a", 0.3242, 0.1715, 0.6953], ["O", "4a", 0.3497, 0.1072, 0.4005], ["O", "4a", 0.4042, 0.4695, 0.3333], ["O", "4a", 0.4708, 0.3779, 0.6549]], "relaxed_in": "r²SCAN+U (U = 1 eV on V)", "starting_structure": "a calculated one from the Alexandria database"}, "ground_state": {"method": "r²SCAN+U", "program": "dft", "energy_above_hull_meV_per_atom": 51, "magnetic_order": "ferromagnetic", "kind_of_order_is_decided_in_this_method": false}, "notes_on_the_results": {"notes": ["Those differ slightly, which adds to the error of any difference between the runs, and can by itself fail a check.", "The longitudinal e is largest in size along (x, y, z) = (0.92, 0.00, 0.39), at −0.23 C/m². Of that, +0.04 comes from the electrons with the atoms held, and −0.27 from the atoms' shifts, to which the vibration at 146 cm⁻¹ (79% O and 12% V, by kinetic energy) gives −0.15.", "A plate's most nearly longitudinal thickness vibration has a coupling k² of up to 0.8%, with the plate's normal along (x, y, z) = (0.97, 0.00, 0.26). Along it, the static permittivity with the cell held is 12.4, and the stiffness against stretching is 55 GPa. A shear thickness vibration's k² is up to 0.5%, with the normal along (x, y, z) = (0.72, 0.00, 0.69). Its motion is along (x, y, z) = (0.84, 0.00, −0.55), with an e of 0.12 C/m² in size and a stiffness at zero field of 24.2 GPa. The static permittivity along that normal is 12.8.", "In a film that its substrate holds in the plane, the transverse coefficient e₃₁,f, which is the charge on its faces for a stretch in the plane, is up to 0.23 C/m² in size, with the film's normal along (x, y, z) = (0.47, 0.35, 0.81). With that normal, e₃₁,f is −0.23 C/m² for a stretch along (x, y, z) = (−0.65, 0.76, 0.05), against −0.08 for one across that. Of the −0.23, −0.08 comes from the electrons with the atoms held, and −0.15 from the atoms' shifts, to which the vibration at 146 cm⁻¹ (79% O and 12% V, by kinetic energy) gives −0.18. The harvesting figure e₃₁,f²/ε is up to 0.45 GPa, with the normal along (x, y, z) = (0.48, 0.35, 0.81), where the film's relative permittivity is 13.2.", "In size, the largest longitudinal d is 3.5 pC/N, along (x, y, z) = (0.95, 0.00, 0.31). The largest voltage coefficient g of a plate with electrodes on its faces, which is d over the free crystal's permittivity, both along its normal, is 31.6 mV m/N, along (x, y, z) = (0.95, 0.00, 0.30). The largest shear coefficient of any cut is 4.6 pC/N in size, with the field along (x, y, z) = (0.61, 0.00, 0.79), and the shear in a plane that contains the field. The hydrostatic coefficient, which is the polarisation that an equal pressure on all sides gives, is 4.6 pC/N in size.", "For comparison, the crystal was relaxed again and calculated wholly in PBEsol, with a U of 2.4 eV on V. Its volume there is 1.1% larger. Its gap on the k-mesh is then 0.56 eV. That gives a largest longitudinal e of 0.18 C/m² and d of 2.9 pC/N. That relaxation, and any run in PBEsol with phonons or Berry phases, count in this record's times, but not in its values.", "The remaining notes are on the crystal's structure and ground state.", "The magnetic order is undecided, since the lowest states are too close to rank with confidence."]}, "run_times": {"this_property": ["r²SCAN+U finite-difference Γ-point phonons with their ground state (26 atoms, 60 k-points, spin-polarised): 73 min on 16 vCPUs (AMD EPYC).", "r²SCAN+U single point with Berry-phase polarisation (26 atoms, 6×6×6 k-mesh, spin-polarised): 7.9 min on 16 vCPUs (AMD EPYC).", "r²SCAN+U single point with Berry-phase polarisation, 78 runs (26 atoms, 6×6×6 k-mesh, spin-polarised): 5.2 to 12 min each on 32 vCPUs (AMD EPYC), summing to 10 h.", "HSE06 single point (26 atoms, 24 k-points, spin-polarised): 15 min on 16 vCPUs (AMD EPYC).", "HSE06 DFPT permittivity and Born charges with their ground state (26 atoms, 24 k-points, spin-polarised): 2.8 h on 32 vCPUs (AMD EPYC).", "r²SCAN+U single point with Berry-phase polarisation, 9 runs (26 atoms, 7×7×7 k-mesh, spin-polarised): 2.6 to 6.0 min each on 16 vCPUs (AMD EPYC), summing to 37 min.", "PBEsol+U single point, 2 runs (26 atoms, 24 k-points, spin-polarised): 38 to 40 s each on 4 vCPUs (AMD EPYC).", "PBEsol+U single point, 2 runs (26 atoms, spin-polarised): 40 s (96 k-points) and 46 s (128 k-points) on 16 vCPUs (AMD EPYC).", "PBEsol+U search for the lowest filling of the orbitals (26 atoms, 2×2×2 k-mesh, spin-polarised, light settings): 5.0 min on 4 vCPUs (AMD EPYC).", "PBEsol+U relaxation (26 atoms, 45 k-points, spin-polarised, 9 steps): 64 s on 16 vCPUs (AMD EPYC).", "PBEsol+U single point with band energies, 2 runs (26 atoms, 96 k-points, spin-polarised): 46 s (bands at 10 k-points) and 82 s (bands at 103 k-points) on 16 vCPUs (AMD EPYC).", "PBEsol+U DFPT Γ-point phonons, permittivity and Born charges with their ground state (26 atoms, 96 k-points, further k-points of its own for the field's response, spin-polarised): 16 min on 16 vCPUs (AMD EPYC).", "PBEsol+U single point with Berry-phase polarisation, 9 runs (26 atoms, 7×7×7 k-mesh, spin-polarised): 1.9 to 3.6 min each on 16 vCPUs (AMD EPYC), summing to 24 min.", "Together these used 461 vCPU-hours."]}}